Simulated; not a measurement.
{"formula": "Y2Cr3O12", "space_group": "Fddd", "property": "orbital make-up of the electronic states", "method": {"name": "r²SCAN, with Löwdin's projections of the states", "program": "our DFT code", "known_error": "In our tests on 61 crystals, our DFT code and VASP agreed within 0.05 eV on a centre and 1 point on a share nine times in ten, but another choice of orbitals often changes a share by 10 to 60% of itself, and typically moves a centre by 0.1 eV, or by 0.3 for an early metal's d and 0.7 for a metal's p."}, "notes": ["Our DFT code projects the states on free atoms' orbitals, made orthogonal by Löwdin's method, and our own script averages over energy, so counts and shares are approximate.", "A shell's centre is the mean energy of the middle 80% of its filled states, over all its element's atoms, and its marks are the means around their 10% and 90% points. Its count includes its share of the bonds, so a formally empty shell has one too.", "What a shell has below the lowest energy that is counted, as in the 2s bands of N, O and F, is left out, so its count can be short.", "Energies are from the valence-band top, and states are counted down to −12 eV. A shell may have gaps between its marks, so its centre is a mean and needn't be a level. Weight in a distant band can pull a mark far out, and the centre too.", "The shares of the highest filled and the lowest empty state are means over any states that are degenerate with them. Those within 0.3 eV can differ, since a flatter band nearby can outweigh that state.", "The rest of the states lies in shells that aren't named, such as most elements' outer s, or in no orbital, as between the atoms. Most metals' empty p shells aren't projected on, so their neighbours' counts and shares take in part of that weight.", "The d shell of Y is wide enough to take in part of the neighbours' states, so its weight in the filled states can be too high.", "The remaining notes are on the crystal's structure and ground state.", "The gap in r²SCAN is typically 20 to 30% too narrow, by our tests."], "caution": "The crystal's structure or ground state is in some doubt; see the notes after the results.", "values": {"filled_shells": {"Y 4d": {"electrons_per_atom": 1.1, "centre_eV": -2.95, "lower_mark_eV": -4.5, "upper_mark_eV": -1.1}, "Cr 3d": {"electrons_per_atom": 3.9, "centre_eV": -3.8, "lower_mark_eV": -4.6, "upper_mark_eV": -2.8}, "O 2p": {"electrons_per_atom": 4.7, "centre_eV": -2.22, "lower_mark_eV": -4.2, "upper_mark_eV": -0.4}}, "shares_within_0.3_eV_of_the_valence_band_top_percent": {"O 2p": 98, "Y 4d": 1, "Cr 3d": 1, "the rest": 1}, "shares_within_0.3_eV_of_the_conduction_band_bottom_percent": {"Cr 3d": 54, "O 2p": 30, "Y 4d": 12, "the rest": 4}, "shares_of_the_highest_filled_state_percent": {"O 2p": 99}, "shares_of_the_lowest_empty_state_percent": {"Cr 3d": 55, "O 2p": 24, "Y 4d": 18, "the rest": 4}}, "structure": {"origin_choice": 2, "cell": {"a": 6.214, "b": 10.085, "c": 30.185}, "sites": [["Y", "16g", 0.125, 0.125, 0.2949], ["Cr", "8a", 0.125, 0.125, 0.125], ["Cr", "16g", 0.125, 0.125, 0.4607], ["O", "32h", 0.0246, 0.2808, 0.3434], ["O", "32h", 0.0349, 0.2867, 0.6807], ["O", "32h", 0.0451, 0.2837, 0.0092]], "relaxed_in": "r²SCAN", "starting_structure": "a calculated one from the Materials Project"}, "ground_state": {"method": "r²SCAN", "program": "our DFT code", "energy_above_hull_meV_per_atom": 13, "magnetic_order": "none"}, "notes_on_the_results": {"notes": ["The remaining notes are on the crystal's structure and ground state.", "The crystal lies 13 meV per atom above another structure of this formula, one built by analogy with a form of Y₂Mo₃O₁₂, in space group Pba2."]}, "run_times": {"this_property": ["Our DFT code, r²SCAN single point with density of states (34 atoms, 5×5×5 k-mesh, 11×11×11 k-mesh for the density of states): 1.9 min on 16 vCPUs (AMD EPYC)."]}}